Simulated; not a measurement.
{"formula": "Sb2S3", "space_group": "Pnma", "property": "spin–orbit splittings at the band edges", "method": {"name": "r²SCAN with spin–orbit coupling", "program": "our DFT code", "known_error": "In our tests on 11 semiconductors with no atom heavier than tellurium, r²SCAN's split-off energies were typically 5% under the measured ones (in Carrier and Wei, arXiv:cond-mat/0403409), while its gaps are usually too narrow, and its spin splittings have had only one test against measurement (Sakano et al., arXiv:1205.3005)."}, "notes": ["The bands, and so the gap, were made self-consistent with spin–orbit coupling, with no atom moved.", "The crystal has an inversion, which with time reversal keeps every level twofold, so no band's spins are split.", "Coordinates of k are in the reciprocal axes of the conventional cell.", "The remaining notes are on the crystal's structure and ground state.", "The gap in r²SCAN+rVV10 is typically 20 to 30% too narrow, by our tests."], "caution": "The crystal's structure or ground state is in some doubt; see the notes after the results.", "structure": {"cell": {"a": 11.479, "b": 3.842, "c": 11.214}, "sites": [["Sb", "4c", 0.0289, 0.25, 0.1732], ["Sb", "4c", 0.3526, 0.25, 0.965], ["S", "4c", 0.0496, 0.25, 0.6223], ["S", "4c", 0.2046, 0.25, 0.3091], ["S", "4c", 0.376, 0.25, 0.5608]], "relaxed_in": "r²SCAN+rVV10", "starting_structure": "a calculated one from the Materials Project"}, "values": {"r²SCAN_gap_without_the_coupling_eV": 1.5, "r²SCAN_gap_with_the_coupling_eV": 1.43, "valence_top_at": "Γ", "conduction_bottom_at": "near k = (0, 0, 0.36)", "valence_spin_splitting_meV": 0, "valence_spin_splitting_coefficient_α_eV_Å": 0, "conduction_spin_splitting_meV": 0, "conduction_spin_splitting_coefficient_α_eV_Å": 0}, "measured": ["The measured band gap is 1.7 eV, at an unstated temperature, from the onset of absorption, on a thin single-crystal flake, taken here to be of the form with space group Pnma (Yang et al., Nature Communications, 2019).", "A measured gap includes the effects of vibrations and of spin–orbit coupling, which usually narrow it, and an optical one is lower again by the exciton's binding. Where the gap is indirect, a value that isn't said to be direct or indirect may be the lowest direct gap.", "Measured: band gap 1.78 eV (direct).", "Measured: band gap 1.7 eV (0 K).", "Measured: band gap 1.7 eV (orthorhombic, 300 K)."], "ground_state": {"method": "r²SCAN+rVV10", "program": "our DFT code", "energy_above_hull_meV_per_atom": 0, "magnetic_order": "none"}, "notes_on_the_results": {"notes": ["Without the coupling, neither edge is a threefold level that lies clear of the other bands, so no split-off energy is given.", "The remaining notes are on the crystal's structure and ground state.", "The crystal's relaxation began in space group Pmn2_1 with 20 atoms in the primitive cell, and ended within 0.03 Å of the higher symmetry of space group Pnma.", "Only estimates put some other structures of this formula higher, so one may still be lower. They rest partly on a stored DFT result in ABINIT's r²SCAN, shifted by a fit to the scale of our DFT code's r²SCAN+rVV10, and partly on a structure that a learned potential relaxed, and DFT didn't."]}, "run_times": {"this_property": ["Our DFT code, r²SCAN single point, 2 runs (20 atoms): 14 s (90 k-points) and 26 s (20 k-points) on 4 vCPUs.", "Our DFT code, r²SCAN single point with band energies (20 atoms, 20 k-points, bands at 59 k-points): 23 s on 16 vCPUs (AMD EPYC).", "Our DFT code, r²SCAN single point with band energies, 4 runs (20 atoms, 20 k-points): from 8 s (bands at 4 k-points) to 43 s (bands at 18 k-points) on 4 vCPUs, summing to 93 s.", "Our DFT code, r²SCAN+SOC single point with band energies (20 atoms, 20 k-points, with a search for the band edges over many further k-points): 13 min on 16 vCPUs (AMD EPYC).", "Together these used 3.7 vCPU-hours."]}}